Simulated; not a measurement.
{"formula": "Ti3AlN", "space_group": "Pm-3m", "property": "surface energy and work function", "of": {"face": "(1 1 1)", "terminations": ["N, with Ti3Al at 1.19 Å beneath it as cut", "Ti3Al, with N at 1.19 Å beneath it as cut"]}, "method": {"name": "r²SCAN on a slab", "program": "dft", "known_error": "In our r²SCAN tests, work functions were 0.2 eV too low on average and up to 0.7 (37 faces of 16 crystals), and five elements' mean surface energies within 21% of measurement; compounds' are untested."}, "notes": ["The surface stress is rough: in our test on one face of a metal, it went from 0.8 to 1.9 N/m with the mesh and the thickness.", "The cut breaks 20.5 Ti–Al (2.91 Å), 20.5 Ti–Ti (2.91 Å) and 10.2 Ti–N (2.06 Å) bonds per nm², for the two new faces together.", "The slab's two sides differ, so its energy and stress are their means, and any pair of numbers is in the order of the terminations.", "The slab is bare and stoichiometric. A learned potential (PET-OMat) chose its cut and starting positions, from which r²SCAN relaxed it, with its middle held. A reconstruction may have been missed, and no other thickness was tried.", "The remaining notes are on the crystal's structure and ground state.", "A real form can lie above another if it is made at high pressure or temperature. DFT can also misrank two forms, as r²SCAN puts rutile above anatase, and hcp Co above bcc."], "structure": {"cell": {"a": 4.111}, "sites": [["Ti", "3c", 0, 0.5, 0.5], ["Al", "1a", 0, 0, 0], ["N", "1b", 0.5, 0.5, 0.5]], "relaxed_in": "r²SCAN", "starting_structure": "a calculated one from the Materials Project", "slab": {"atoms": 30, "thickness_A": 14.2, "surface_cell": {"a": 5.81, "b": 5.81, "gamma": 60.0}}}, "values": {"mean_surface_energy_J_per_m2": 2.25, "work_function_eV": [4.92, 4.54], "mean_tensile_surface_stress_averaged_over_directions_N_per_m": 1.1, "outer_atoms_move_out_from_slab_middle_A": [{"N": -0.3}, {"Al": 0.16, "Ti": -0.08}]}, "ground_state": {"method": "r²SCAN", "program": "dft", "energy_above_hull_meV_per_atom": 55, "magnetic_order": "none"}, "notes_on_the_results": {"notes": ["Another cut of this face gives 2.29 J/m².", "The remaining notes are on the crystal's structure and ground state.", "The crystal lies 55 meV per atom above another structure of this formula, one built by analogy with a form of Hf₃AlN, in space group Cmcm."]}, "run_times": {"this_property": ["The learned potential PET-OMat, screening and relaxations of candidate slabs, 3 runs (at most 112 atoms): from 24 s (1 face) to 2.9 min (7 faces) on 16 vCPUs, summing to 4.5 min.", "r²SCAN relaxation in a fixed cell, 5 runs (cell with vacuum): from 38 s (20 atoms, 81 k-points, 6 steps) to 12 min (60 atoms, 28 k-points, 6 steps) on 16 vCPUs, summing to 18 min.", "r²SCAN single point, 6 runs: from 11 s (20 atoms, 196 k-points, cell with vacuum) to 96 s (60 atoms, 60 k-points, cell with vacuum) on 16 vCPUs (AMD EPYC), summing to 3.8 min.", "r²SCAN single point, 3 runs (5 atoms): from 8 s (3,136 k-points) to 17 s (2,800 k-points) on 4 vCPUs (AMD EPYC), summing to 41 s.", "Together these used 7.1 vCPU-hours.", "These runs were for 5 cuts of its faces together."]}}